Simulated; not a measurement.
{"formula": "La6CO5", "space_group": "C2/m", "property": "relaxed structure and formation energy", "method": {"name": "r²SCAN", "program": "dft", "known_error": "On oxides and halides in our tests, it missed measured formation enthalpies by 0.07 eV per atom and volumes by 1% on average. Its competing phases and elements may have used one too. Put on one zero, their energies agreed within 0.13 meV per atom in nine of ten, but about one magnetic run in fifty ended in another state."}, "notes": ["A learned potential took the relaxation's first steps, and DFT finished it. No distortion of lower symmetry was looked for, except any that an order of spins or orbitals brings, so the crystal may be unstable against one.", "The hull is built from a list of measured and predicted phases of these elements, in the same method. Most of those were relaxed by a learned potential and then loosely by DFT, which in a few left the potential's cell as it was.", "The states at the Fermi level are averaged over about 0.1 eV.", "A label such as La1 counts that element's sites, in the structure's order.", "The formation energy is relative to double hcp La, graphite and O₂ molecules.", "Our list of phases has no other structure of this formula, so none was compared."], "structure": {"cell": {"a": 6.379, "b": 11.062, "c": 6.393, "beta": 109.57}, "sites": [["La", "4i", 0.2504, 0, 0.7514], ["La", "8j", 0.2491, 0.166, 0.2498], ["C", "2a", 0, 0, 0], ["O", "2d", 0, 0.5, 0.5], ["O", "4g", 0, 0.3323, 0], ["O", "4h", 0, 0.159, 0.5]], "relaxed_in": "r²SCAN", "before_relaxation": {"source": "a guess, made by putting other elements into another crystal's structure, and relaxing or resizing it with learned potentials", "space_group": "C2/m", "cell": {"a": 6.374, "b": 11.048, "c": 6.378, "beta": 109.53}, "sites": [["La", "4i", 0.2481, 0, 0.7534], ["La", "8j", 0.247, 0.1646, 0.2482], ["C", "2a", 0, 0, 0], ["O", "2d", 0, 0.5, 0.5], ["O", "4g", 0, 0.332, 0], ["O", "4h", 0, 0.1602, 0.5]]}}, "values": {"formation_energy_eV_per_atom": -2.635, "energy_above_hull_meV_per_atom": 0, "cohesive_energy_eV_per_atom": 6.42, "band_gap_eV": 0.0, "states_at_fermi_level_per_eV_per_atom": 0.34, "unenhanced_sommerfeld_coefficient_mJ_per_K2_per_mol_of_atoms": 0.81, "density_g_per_cm3": 7.23, "volume_Å3_per_atom": 17.71, "magnetic_order": "none", "dimensions_of_bonding": 3, "is_polar": false, "nearest_neighbours_Å": {"La–O": 2.55, "La–C": 2.6}, "neighbours": {"La1": "5 O (2 at 2.55 and 3 at 2.61 Å) and 1 C at 2.60 Å [LaO₅C octahedron]", "La2": "1 C at 2.60 Å and 5 O (2 at 2.60, 2 at 2.61 and 1 at 2.67 Å) [LaCO₅ octahedron]", "C": "6 La at 2.60 Å", "O1": "6 La (4 at 2.60 and 2 at 2.61 Å)", "O2": "6 La (2 at 2.60 and 4 at 2.61 Å)", "O3": "6 La (2 at 2.55, 2 at 2.61 and 2 at 2.67 Å)"}, "shortest_distances_of_other_pairs_Å": {"La–La": 3.67}, "lowest_mixture_of_other_formulas": [{"formula": "La5CO4", "space_group": "I4/m", "share_of_atoms": 0.833, "formation_energy_eV_per_atom": -2.539, "structure_is_by_analogy": true}, {"formula": "La2O3", "space_group": "P-3m1", "share_of_atoms": 0.139, "formation_energy_eV_per_atom": -3.683, "structure_is_from": "the Materials Project"}, {"formula": "La", "share_of_atoms": 0.028}], "energy_above_that_mixture_meV_per_atom": -8}, "notes_on_the_results": {"notes": ["Through its 1 C and 5 O, each La shares edges with 12 La, and corners with 6 La (La–C/O–La 177 to 180°).", "The relaxed crystal is itself among the listed phases, one built by analogy with a form of Ce₆CO₅.", "No lower state came from starting with parallel spins. The first, coarse run had moments, which died in the relaxation."]}, "run_times": {"relaxation_and_ground_state": ["The learned potential PET-MAD, first guess at the structure, which DFT may not use (12 atoms): 8 s on 4 vCPUs (AMD EPYC).", "r²SCAN single point, 2 runs (12 atoms): 14 s (36 k-points, spin-polarised) and 18 s (180 k-points, light settings) on 4 vCPUs (AMD EPYC).", "r²SCAN single point, 3 runs (12 atoms): from 10 s (180 k-points, spin-polarised, light settings) to 14 s (8×8×8 k-mesh) on 16 vCPUs (AMD EPYC), summing to 34 s.", "r²SCAN relaxation, 3 runs (12 atoms): from 26 s (192 k-points, spin-polarised, 5 steps) to 28 s (8×8×8 k-mesh, 4 steps) on 16 vCPUs (AMD EPYC), summing to 80 s.", "r²SCAN single point with band energies (12 atoms, 6×6×6 k-mesh, bands at 306 k-points): 20 s on 16 vCPUs (AMD EPYC).", "Together these used 38 vCPU-minutes."]}}